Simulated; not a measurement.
{"material": "amorphous In₆₆Ga₂₂Si₁₂ oxide", "family": "amorphous oxide semiconductors", "design": {"base": "In", "second": "Si", "second_percent": 12, "third": "Ga", "third_percent": 22, "fourth": null, "fourth_percent": 0}, "nominal_atomic_percent": {"Ga": 8.59, "In": 25.78, "O": 60.94, "Si": 4.69}, "method": "One cell of this glass, which learned potentials quenched from the melt and DFT then relaxed. One cell's values scatter about the glass's. Springs kept the hot anions from pairing. So fast a quench leaves more disorder than a real glass has, and the composition may really crystallise or unmix. VASP then calculated the cells in r²SCAN+rVV10 at one k-point, without spin. A cell counts as relaxed if no force is over 0.15 eV/Å. A learned potential proposes how the ions follow a strain or a field, and directions in which it slides are pinned. That can leave one cell's modulus a fifth too high. The moduli are Voigt's averages, an upper bound. Neighbours are counted within 1.32 times the cation's usual distance to its three nearest anions, and their means are over the cations. The mean bond length averages each kind of bond's median. The formation energy is from the elements' crystals and molecules, whose runs had their own cutoff and k-meshes, with no correction. The electrons' responses are plain r²SCAN's. ε∞ is from our DFT code, by perturbation theory on a 3×3×3 mesh, with the cells as VASP had relaxed them. The ions' part of κ is VASP's, with Born charges from a finite field at one k-point. The spectrum is VASP's, of independent electrons on a 3×3×3 mesh, with the empty bands raised by HSE06's shift. Tauc's line is fitted where α is 30,000 to 200,000 per cm, and no gap is given where it ends well below the cells' lowest transitions. The index is at 633 nm, from our DFT code's ε∞, with that spectrum's dispersion.", "check_against_measurements": {"summary": "Against measurements on dense films and bulk glasses of oxides and oxynitrides, this method's mean error, and its root-mean-square error in a change, were: density 1% low and 5% (45 cases); Young's modulus 18% low and 21% (29 cases); index 1% high and 3% (34 cases); dielectric constant κ 3% low and 37% (76 cases); Tauc gap 13% low and 23% (31 cases, and 1 with no value). Over amorphous materials of all sorts, they were 1% high and 2% for 50 bond lengths, and 1% high and 13% for 53 coordination numbers. No formation energy or thermal conductivity was compared. Those cases had ε∞ from VASP's finite field at one k-point, so the index and κ with our DFT code's ε∞ haven't been compared with measurements.", "properties": {"density": {"bar": "met", "least_change_taken_as_resolved": "12%"}, "Young's modulus": {"bar": "missed, with an error in a change of 21% (23% among films), against a bar of 11% and 64% for predicting no change", "least_change_taken_as_resolved": "26%"}, "refractive index": {"bar": "missed, with an error in a change of 4.1% among films, against a bar of 3.5% and 19% for predicting no change", "least_change_taken_as_resolved": "7%"}, "dielectric constant κ": {"bar": "missed, with an error in a change of 37% (45% among films), against a bar of 15% and 90% for predicting no change", "least_change_taken_as_resolved": "57%"}, "mean bond length": {"bar": "missed, with an error in a change of 2.7% among films, against a bar of 2% and 22% for predicting no change", "least_change_taken_as_resolved": "4%"}, "mean coordination number": {"bar": "missed, with an error in a change of 13% (15% among films), against a bar of 10% and 69% for predicting no change", "least_change_taken_as_resolved": "17%"}}}, "atoms_in_the_cell": {"Ga": 8, "In": 26, "O": 61, "Si": 5}, "density_g_per_cm3": 6.105, "youngs_modulus_gpa": 109.116, "mean_coordination": 5.282, "mean_bond_length_angstrom": 2.057, "formation_energy_ev_per_atom": -1.986, "static_dielectric_constant": 14.003, "refractive_index": 2.048, "bulk_modulus_gpa": 93.264, "shear_modulus_gpa": 41.807, "electronic_dielectric_constant": 4.014, "hse06_gap_between_levels_at_gamma_ev": 2.67, "failures": [], "structure_from_the_learned_potential": {"cubic_cell_side_angstrom": 10.874, "positions_angstrom": {"Ga": [[3.525, 8.961, 2.077], [5.764, 0.258, 6.666], [9.979, 4.265, 4.564], [6.702, 2.566, 4.428], [7.717, 4.967, 3.081], [5.783, 10.52, 3.585], [0.354, 10.733, 7.536], [7.753, 2.518, 7.263]], "In": [[2.811, 10.749, 5.619], [3.474, 7.05, 10.173], [9.796, 1.613, 9.969], [5.958, 5.094, 8.581], [0.005, 3.504, 1.626], [0.278, 3.055, 7.267], [0.77, 9.375, 10.597], [5.563, 7.855, 6.845], [6.469, 7.665, 1.155], [5.825, 2.248, 10.226], [1.836, 6.174, 3.48], [8.297, 10.577, 1.527], [0.589, 8.428, 5.571], [4.885, 5.907, 3.817], [3.256, 1.024, 1.152], [2.771, 6.002, 7.086], [6.885, 10.41, 9.392], [8.238, 7.963, 3.836], [8.395, 7.631, 9.372], [3.848, 2.677, 6.603], [3.58, 10.54, 9.058], [2.539, 3.34, 9.488], [8.633, 5.917, 6.689], [0.422, 10.205, 2.786], [0.122, 5.5, 9.792], [9.111, 0.77, 4.75]], "O": [[10.273, 1.679, 1.037], [3.89, 0.7, 7.267], [4.554, 3.411, 8.749], [10.171, 9.8, 1.082], [2.362, 3.928, 7.182], [7.084, 6.791, 7.869], [9.202, 3.673, 3.053], [4.467, 6.633, 8.359], [9.952, 10.286, 6.235], [0.128, 7.285, 0.22], [1.886, 2.133, 2.332], [4.36, 5.449, 0.348], [10.238, 4.583, 6.327], [7.174, 3.786, 9.834], [9.466, 4.64, 0.142], [2.074, 4.152, 0.547], [1.73, 9.638, 4.295], [0.439, 3.415, 9.33], [6.847, 9.316, 2.59], [2.073, 9.956, 1.367], [7.203, 8.424, 5.637], [9.471, 7.963, 5.963], [5.409, 9.617, 7.985], [2.814, 1.877, 4.803], [5.071, 0.317, 10.431], [2.041, 5.864, 9.103], [4.387, 2.876, 0.948], [7.002, 1.061, 3.385], [0.922, 3.75, 4.18], [1.227, 1.313, 6.914], [0.234, 1.187, 4.046], [7.585, 10.783, 6.085], [2.515, 1.265, 10.05], [5.624, 2.033, 5.808], [9.776, 6.459, 8.465], [7.232, 4.268, 7.134], [6.591, 1.332, 8.182], [0.289, 5.539, 2.186], [9.237, 9.978, 3.521], [1.522, 6.565, 5.507], [4.273, 10.619, 2.529], [7.577, 8.961, 10.764], [2.515, 8.854, 9.626], [8.291, 9.308, 8.101], [8.91, 7.136, 1.974], [10.7, 10.658, 9.261], [4.55, 8.286, 0.647], [8.726, 5.817, 4.503], [6.252, 4.25, 4.036], [9.374, 2.052, 7.995], [7.794, 0.949, 10.741], [7.276, 6.236, 10.574], [3.408, 4.748, 2.802], [3.475, 7.461, 3.133], [4.923, 10.169, 5.204], [6.605, 6.649, 2.982], [1.684, 9.493, 7.042], [7.136, 4.315, 1.479], [4.492, 6.367, 5.786], [0.41, 7.866, 2.95], [8.364, 2.566, 5.406]], "Si": [[1.505, 2.238, 3.9], [7.839, 4.735, 0.13], [10.505, 7.021, 1.78], [3.583, 4.314, 1.21], [8.46, 9.356, 6.468]]}}, "structure_relaxed_by_dft": {"cubic_cell_side_angstrom": 10.822, "positions_angstrom": {"Ga": [[3.204, 8.955, 2.373], [5.734, 0.27, 6.659], [9.782, 4.082, 4.604], [6.627, 2.56, 4.417], [7.632, 4.932, 3.035], [5.773, 10.416, 3.595], [0.418, 10.631, 7.374], [7.733, 2.554, 7.25]], "In": [[2.857, 10.718, 5.455], [3.419, 7.031, 10.215], [9.844, 1.512, 9.934], [5.896, 5.099, 8.472], [10.778, 3.504, 1.605], [0.286, 3.028, 7.286], [0.801, 9.256, 10.453], [5.519, 7.86, 6.819], [6.244, 7.636, 1.169], [5.816, 2.266, 10.173], [1.763, 5.887, 3.574], [8.246, 10.381, 1.465], [0.607, 8.459, 5.124], [4.83, 5.891, 3.868], [3.378, 0.958, 1.113], [2.697, 6.06, 7.119], [6.925, 10.402, 9.322], [8.227, 7.89, 3.814], [8.316, 7.593, 9.371], [3.819, 2.683, 6.658], [3.598, 10.502, 9.024], [2.527, 3.375, 9.488], [8.636, 5.95, 6.645], [0.435, 10.753, 2.451], [0.085, 5.47, 9.776], [9.002, 0.767, 4.674]], "O": [[10.369, 1.59, 1.097], [3.868, 0.676, 7.21], [4.535, 3.415, 8.718], [10.137, 9.728, 0.957], [2.324, 3.96, 7.189], [7.05, 6.791, 7.836], [9.119, 3.611, 2.984], [4.421, 6.653, 8.394], [9.893, 10.269, 6.137], [0.184, 7.25, 0.236], [1.888, 1.853, 2.397], [4.338, 5.418, 0.42], [10.197, 4.538, 6.315], [7.132, 3.801, 9.729], [9.379, 4.599, 0.153], [2.101, 4.011, 0.655], [1.823, 9.782, 3.892], [0.406, 3.361, 9.379], [6.831, 9.218, 2.614], [2.065, 9.964, 1.211], [7.186, 8.375, 5.615], [9.471, 7.949, 5.822], [5.429, 9.593, 7.994], [2.851, 1.981, 4.828], [5.098, 0.319, 10.431], [2.036, 5.772, 9.167], [4.452, 2.832, 0.994], [6.961, 1.039, 3.414], [0.922, 3.815, 4.06], [1.283, 1.326, 6.896], [0.19, 1.356, 4.178], [7.54, 10.74, 6.07], [2.578, 1.299, 9.989], [5.599, 2.039, 5.826], [9.734, 6.469, 8.445], [7.211, 4.296, 7.059], [6.565, 1.367, 8.173], [0.316, 5.495, 2.082], [9.297, 10.015, 3.383], [1.482, 6.572, 5.526], [4.232, 10.547, 2.606], [7.425, 8.913, 10.732], [2.507, 8.773, 9.385], [8.321, 9.256, 8.065], [8.89, 7.104, 1.961], [10.748, 10.582, 9.123], [4.307, 8.26, 0.837], [8.66, 5.726, 4.478], [6.176, 4.232, 4.017], [9.332, 2.03, 7.979], [7.858, 0.94, 10.7], [7.195, 6.226, 10.574], [3.428, 4.615, 2.874], [3.333, 7.328, 3.26], [4.916, 10.024, 5.219], [6.544, 6.602, 2.962], [1.684, 9.412, 6.694], [7.046, 4.219, 1.448], [4.483, 6.288, 5.857], [0.426, 7.739, 3.042], [8.349, 2.607, 5.358]], "Si": [[1.534, 2.283, 3.926], [7.75, 4.712, 0.123], [10.491, 6.998, 1.801], [3.616, 4.244, 1.277], [8.454, 9.313, 6.42]]}}, "run_times": ["r²SCAN response to a field in our DFT code, 4 runs (97 to 100 atoms): 26 to 33 s each on one H100."]}